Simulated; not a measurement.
{"formula": "La3ZnAlS7", "space_group": "P6_3", "property": "lattice thermal conductivity", "of": {"temperature_K": 300}, "method": {"name": "the phonons' Boltzmann equation with three-phonon, four-phonon and isotope scattering, and wave-like tunnelling between branches, on forces from r²SCAN", "program": "The DFT code, phono3py 4.13 and FourPhonon 1.3, with our own scripts for the force constants", "known_error": "In our test of r²SCAN near 300 K on 44 crystals that are bonded in three dimensions, it lay typically 13% above single crystals' measured values and 50% above polycrystals', and one in ten was off by a factor of 2."}, "notes": ["The crystal is taken as perfectly ordered, and any mixing of its elements on one kind of site, as in a solid solution, would usually lower the conductivity, and greatly if their masses differ widely.", "The conductivity is a mean over directions, for the perfect lattice as it is at 0 K, whether or not that survives to this temperature.", "The force constants were fitted to the forces in 58 randomly displaced supercells, with Born charges found by perturbation theory with r²SCAN.", "The strongest bonds set the cubic forces' share, which says little of a loosely held atom.", "The carriers' medians are weighted by the heat that each mode carries, and that of the free path needn't be the product of the other two. These medians follow whichever modes still carry the heat, so more scattering can raise them.", "Branches are counted from the lowest at each wavevector.", "The phonons' mesh has 225 wavevectors, and a listed mode's share of the heat is that of all its equivalent wavevectors together. The modes nearest Γ also stand for the longer waves that the mesh misses, so their shares, and those of the lowest frequencies, depend on the mesh.", "Tunnelling between branches is in the conductivity, and is left out of the shares of the heat and of the medians.", "The grains' walls are taken to scatter every phonon. The values by axis within one grain have the bulk crystal's tunnelling.", "An element's sites are numbered in the order in which the structure lists them.", "Wavevectors q are in the reciprocal axes of the conventional cell.", "The remaining notes are on the crystal's structure and ground state.", "The gap in r²SCAN is typically 20 to 30% too narrow, by our tests."], "caution": "The crystal's structure or ground state is in some doubt; see the notes after the results.", "values": {"conductivity_W_per_m_K": 1.8, "conductivity_by_axis_W_per_m_K": {"a": 1.5, "b": 1.5, "c": 2.3}, "isotopically_pure_conductivity_W_per_m_K": 1.8, "conductivity_in_100_nm_grains_W_per_m_K": 1.3, "conductivity_by_axis_within_one_100_nm_grain_W_per_m_K": {"a": 1.1, "b": 1.1, "c": 1.7}, "frequency_below_which_heat_is_carried_in_100_nm_grains_cm-1": {"50%": 45, "90%": 119}, "percent_of_heat_by_the_lowest_three_branches_in_100_nm_grains": 61, "lattice_thermal_diffusivity_mm2_per_s": 1.1, "isochoric_heat_capacity_MJ_per_m3_K": 1.62, "heat_carriers": {"median_free_path_nm": 34, "median_speed_km_per_s": 2.3, "median_lifetime_ps": 12, "percent_of_heat_capacity_that_carries_half_the_heat": 0.57}, "frequency_below_which_heat_is_carried_cm-1": {"50%": 37, "90%": 98}, "percent_of_heat_by_frequency_cm-1": {"0 to 20": 6, "20 to 40": 50, "40 to 60": 20, "60 to 80": 10, "80 to 100": 6, "100 to 120": 3, "120 to 140": 2, "140 to 160": 1, "over 160": 4}, "percent_of_heat_by_branch": {"1": 24, "2": 30, "3": 18, "4": 4, "5": 2, "6": 1, "7 to 72": 21}, "modes_that_carry_the_most_heat": [{"branch": 2, "at": "q = (1/5, 0, 0)", "equivalent_wavevectors": 6, "frequency_cm-1": 22, "speed_km_per_s": 2.7, "lifetime_ps": 42, "percent_of_heat": 7.5}, {"branch": 2, "at": "q = (1/5, 0, 1/9)", "equivalent_wavevectors": 12, "frequency_cm-1": 27, "speed_km_per_s": 2.6, "lifetime_ps": 26, "percent_of_heat": 7.0}, {"branch": 3, "at": "q = (1/5, 0, 0)", "equivalent_wavevectors": 6, "frequency_cm-1": 36, "speed_km_per_s": 3.9, "lifetime_ps": 17, "percent_of_heat": 6.1}, {"branch": 1, "at": "q = (1/5, 0, 0)", "equivalent_wavevectors": 6, "frequency_cm-1": 20, "speed_km_per_s": 2.6, "lifetime_ps": 37, "percent_of_heat": 6.0}, {"branch": 3, "at": "q = (1/5, 0, 1/9)", "equivalent_wavevectors": 12, "frequency_cm-1": 45, "speed_km_per_s": 3.6, "lifetime_ps": 12, "percent_of_heat": 6.0}, {"branch": 1, "at": "q = (1/5, 0, 1/9)", "equivalent_wavevectors": 12, "frequency_cm-1": 21, "speed_km_per_s": 2.1, "lifetime_ps": 25, "percent_of_heat": 4.5}, {"branch": 3, "at": "q = (0, 0, 1/9)", "equivalent_wavevectors": 2, "frequency_cm-1": 25, "speed_km_per_s": 4.0, "lifetime_ps": 37, "percent_of_heat": 3.8}, {"branch": 1, "at": "q = (0, 0, 1/9)", "equivalent_wavevectors": 2, "frequency_cm-1": 16, "speed_km_per_s": 2.7, "lifetime_ps": 60, "percent_of_heat": 2.9}], "heat_capacity_weighted_anharmonic_linewidth_percent_of_frequency": 1.8, "cubic_forces_at_classical_thermal_displacements_percent_of_harmonic": 18, "four_phonon_percent_of_heat_carrying_phonons_scattering": 7, "tunnelling_percent_of_conductivity": 11}, "structure": {"cell": {"a": 10.277, "c": 6.118}, "sites": [["La", "6c", 0.1377, 0.3752, 0], ["Zn", "2a", 0, 0, 0.0635], ["Al", "2b", "1/3", "2/3", 0.4189], ["S", "2b", "1/3", "2/3", 0.7827], ["S", "6c", 0.0927, 0.2486, 0.5334], ["S", "6c", 0.1037, 0.5831, 0.2723]], "relaxed_in": "r²SCAN", "starting_structure": "a calculated one from the Materials Project"}, "ground_state": {"method": "r²SCAN", "program": "dft", "energy_above_hull_meV_per_atom": 7, "magnetic_order": "none"}, "notes_on_the_results": {"notes": ["The conductivity would be 7% higher without four-phonon scattering, and unchanged in the relaxation-time approximation.", "Our own correction for the longest sound waves, which phono3py's mesh samples poorly, gives 16% of the conductivity.", "Tunnelling isn't calculated again for the mean values without four-phonon scattering, with one isotope of each element and in grains, but is held at 0.19 W/(m K).", "By the fitted force constants, the lowest optical mode at Γ is 45 cm⁻¹, with 55% of its kinetic energy on Zn, 33% on La and 11% on S; and the lowest mode of the waves that double the cell, at M, is 39 cm⁻¹, with 55% of its kinetic energy on Zn, 25% on La and 19% on S (16% on S2). Under 40 cm⁻¹ the fit can be off by tens of cm⁻¹, and can hide a weak instability.", "A separate calculation of its harmonic spectrum, by frozen waves, found no imaginary mode at its own wavevectors.", "The remaining notes are on the crystal's structure and ground state.", "The crystal's relaxation moved far from the starting structure."]}, "run_times": {"this_property": ["Drawing of randomly displaced supercells: 2 s on 4 vCPUs (AMD EPYC).", "r²SCAN single point, 62 runs: from 12 s (72 atoms, 3 k-points) to 79 s (120 atoms, 9 k-points) on 16 vCPUs, summing to 33 min.", "r²SCAN DFPT permittivity and Born charges with their ground state (24 atoms, 45 k-points, further k-points of its own for the field's response): 53 s on 16 vCPUs (AMD EPYC).", "phono3py and FourPhonon, phonon Boltzmann transport with three-phonon scattering and randomly sampled four-phonon processes, after a fit of force constants to given forces (24 atoms, 225 three-phonon q-points): 4.5 min on 16 vCPUs (AMD EPYC).", "Together these used 10 vCPU-hours."]}}